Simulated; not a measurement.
{"formula": "AlNbO4", "space_group": "C2/m", "property": "point defect", "of": {"defect": "Ti on Nb's site"}, "method": {"name": "r²SCAN supercell at one k-point, searched from several starting structures in PBEsol, relaxed in VASP, given its energies by single points in our DFT code, corrected for its size, and set against HSE06's band edges", "program": "VASP 6.6.1 for the supercells' structures, with our DFT code for their energies, our DFT code for the band edges and the permittivity, and pydefect 0.10.1 for the correction", "known_error": "Twenty-four acceptors' levels were 0.26 eV from measured ones on average, and mostly too deep; formation energies were 0.5 eV off for Schottky and Frenkel pairs, nearly all in halides, and a like calculation of neutral oxygen vacancies was 0.8 eV off. All those tests but the oxygen vacancies' had VASP's energies for the supercells, and not our DFT code's. The cells weren't relaxed again in our DFT code, which would usually change the energies only slightly. A capture's relaxation and emission peak are more sensitive to that."}, "notes": ["Charges from +1 to −1 were calculated, in a supercell of 96 atoms whose images lie 10.0 Å apart. There, at one mean-value k-point, away from Γ, VASP relaxed ten defect structures with PBEsol, and then, with r²SCAN, the best at each charge that the defect held. A relaxation stops, often at its first step in the second functional, once it is predicted to gain under 4 meV more in the first or 8 meV in the second, and that gain is counted. One that runs out of steps may have up to 50 meV left. The size correction (after Kumagai and Oba) uses a static permittivity of 8.0 to 14.4 by axis.", "Where Ti has a partly filled d or f shell, its levels are less sure, since r²SCAN misplaces such a shell.", "Only the nearest neighbours are listed, so longer bonds may be left out. In such a compound of Nb, HSE06's gap may be too wide as well as too narrow, and the levels' depths err with it. The edges' error also passes into the formation energies of charged states, and of those with a shallow or localised carrier.", "The remaining notes are on the crystal's structure and ground state.", "A crystal with this formula and space group has been made, but this one began from another, predicted structure, and needn't have the same arrangement of atoms.", "In a wide-gap oxide of Ti, V, Nb, Ta, Mo or W, the gap in r²SCAN is typically 0 to 15% below the measured edge of absorption, by our tests."], "caution": "Some of these results are doubtful; see the notes after them.", "values": {"host_band_gap_eV": 4.67, "stable_charges": [0, -1], "further_charges_may_be_stable": true, "transition_levels": [{"charges": "0/-1", "above_valence_band_eV": 1.44, "below_conduction_band_eV": 3.23}], "formation_energy_with_fermi_level_at_valence_band_top_eV": {"0": 1.54, "-1": 2.98}, "formation_energy_with_fermi_level_in_mid_gap_eV": 0.65, "growth_for_these_energies": {"favours_the_defect": "most", "chemical_potentials_from_elements_at_0_K_eV": {"Ti": -7.78, "Nb": -7.36}, "in_equilibrium_with": ["the phases into which the crystal would decompose, in its place", "O₂ gas at 1000 K and 1 bar", "solid Nb₂O₅ from the Materials Project", "solid TiO₂ from the Materials Project"]}, "unpaired_electrons": {"0": 1, "-1": 0}, "capture_of_a_carrier": {"charge_before": 0, "captures": "electron", "zero_phonon_line_eV": 3.23, "relaxation_energy_eV": 1.26, "mean_phonon_energy_meV": 64, "huang_rhys_factor": 19.7, "classical_barrier_to_nonradiative_capture_eV": 0.78, "emission_peak_if_radiative_eV": 1.98, "emission_width_at_300_K_eV": 0.73}}, "structure": {"cell": {"a": 11.828, "b": 3.769, "c": 6.611, "beta": 105.91}, "sites": [["Al", "4i", 0.0994, 0, 0.1814], ["Nb", "4i", 0.1905, 0, 0.7521], ["O", "4i", 0.0624, 0, 0.8778], ["O", "4i", 0.1291, 0, 0.4748], ["O", "4i", 0.2659, 0, 0.1721], ["O", "4i", 0.3651, 0, 0.8056]], "relaxed_in": "r²SCAN", "starting_structure": "a calculated one from the Materials Project"}, "ground_state": {"method": "r²SCAN", "program": "our DFT code", "energy_above_hull_meV_per_atom": 51, "magnetic_order": "none"}, "notes_on_the_results": {"notes": ["Aligned by the mean electrostatic potential, HSE06's valence-band top lies 0.77 eV below r²SCAN's, and its conduction-band bottom 0.38 eV above r²SCAN's, whose gap is 3.52 eV with the supercell's settings. Unless it is said below, a deep level stays put while those edges move, so its depth changes by that edge's shift.", "The formation energies and levels are from single points in our DFT code with r²SCAN, at the same k-point, on the structures that VASP relaxed: the perfect cell's and the defect's at charges of +1, 0 and −1. The elements' energies are our DFT code's too, as the chemical potentials are. The structures, the spins, the orbitals that decide which states count and the relaxation that follows a capture are VASP's. So are r²SCAN's own gap and band edges above, and the energy by which the perfect crystal traps a carrier, which therefore compares only roughly with the energies here.", "It isn't clear whether one of its orbitals shifts with a band edge from r²SCAN to HSE06, which leaves its donor level (between 4.01 and 4.67 eV below the conduction-band bottom) unsettled.", "At a charge of −1, it has 5 O at 1.73 to 1.99 Å, where Nb had 5 O at 1.78 to 2.00 Å. At a charge of 0, with one unpaired electron and 78% of the atoms' spin on one O, it has 4 O at 1.72 to 1.97 Å, where Nb had 5 O at 1.78 to 2.00 Å (of which 1 O is now 2.22 Å away).", "These energies put the crystal 24 meV per atom above its competing phases of other formulas, which is within the functional's error, so it is taken as level with them, which narrows the chemical potentials' range or fixes them.", "At a charge of 0 the defect can capture an electron from the conduction-band bottom, which frees 3.23 eV. The atoms then move, by 1.8 amu^½ Å in mass-weighted distance, and give 1.26 eV to phonons, so the emission peaks at 1.98 eV. Of that relaxation, 0.29 eV is the correction for the cell's size, mostly for the ions' polarisation beyond it. The motion and its forces are only those within the cell. By the forces that set off that motion, the phonons' mean energy is 64 meV, and so the Huang–Rhys factor is 20. That makes the band 0.67 eV wide at half its height in the cold, and 0.73 eV at 300 K. The two states' parabolas cross 0.78 eV up, which is the classical barrier to capture without light. Any error in HSE06's gap passes into these energies. Stiff modes rule the phonons' mean energy, so the Huang–Rhys factor is a lower bound. This isn't the light of a transition within Ti's own d or f shells, which wasn't calculated. The electron is taken from its band's edge, though by this method it first traps itself in this crystal, by 0.42 eV, which would lower the zero-phonon line by as much. In our tests in GaN, this method's emission peaks were 0.15 to 0.9 eV too low.", "These numbers aren't settled, and are only for information. With the Fermi level at the valence-band top, the formation energy came out at 1.66 eV at a charge of +1.", "O₂ is taken as no richer than at 1000 K and 1 bar, and all else is at 0 K. With the Fermi level less than 1.69 eV below the conduction-band bottom its energy is below zero, so it would form until it had pushed the Fermi level back.", "The remaining notes are on the crystal's structure and ground state.", "The crystal lies 51 meV per atom above another structure of this formula, one from the Materials Project in space group C2/m too but with its atoms arranged differently."]}, "run_times": {"this_property": ["Our DFT code, r²SCAN single point (12 atoms, 72 k-points): 9 s on 4 vCPUs (AMD EPYC).", "Our DFT code, HSE06 single point with band energies (12 atoms, 36 k-points, bands at 4 k-points): 29 s on 16 vCPUs (AMD EPYC).", "Our DFT code, r²SCAN single point with band energies (12 atoms, 128 k-points, bands at 4 k-points): 12 s on 4 vCPUs (AMD EPYC).", "Our DFT code, r²SCAN DFPT Γ-point phonons, permittivity and Born charges with their ground state (12 atoms, 72 k-points, further k-points of its own for the field's response): 18 s on 16 vCPUs (AMD EPYC).", "pydefect, finite-size charge corrections, 12 runs: 2 to 3 s each on 4 vCPUs (AMD EPYC), summing to 27 s.", "Our DFT code, r²SCAN single point, 4 runs (96 atoms, 1 k-point): from 18 s to 2.1 min (charged cell) on 4 vCPUs (Intel Xeon), summing to 4.8 min.", "Its runs, timed or not, include those on the perfect crystal, and any on an element, but not those behind its hull of competing phases."]}}